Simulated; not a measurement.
{"series": "Rh(EtCp)(cod)* + O* → Rh(cod)* + cyclo[C(CH2CH3)(O)CHCHCHCH]* (EtCp is ethylcyclopentadienyl, C7H9) (cod is 1,5-cyclooctadiene, C8H12), on the clean faces of conductors", "what_changes": "the face", "about": "These values are gathered from the members' own records, and the series may have further members that aren't given here. A pair of members is compared in the methods that have both. The methods disagree on it if two put it in opposite orders, each by more than any stated margin, and it's otherwise too close to tell if one is within that margin. Signs are counted likewise. A percentage is null where the mean size is within the margin. Agreement between methods doesn't show that they're right.", "quantities": [{"quantity": "the reaction's energy, in eV", "methods_and_checks": ["Plane-wave PAW DFT. rev-vdW-DF2 made the structures and vibrations, from starts that learned potentials proposed, and r²SCAN+rVV10, optB88-vdW and RPBE are single points on those structures. optB88-vdW is close kin to rev-vdW-DF2, so their agreement shows little, and RPBE has no dispersion, so it binds large fragments too weakly. A star marks what is adsorbed. Each fragment is alone in its cell on a clean face, where a film that grows is crowded and rough. Energies are electronic, with no zero-point energy unless they say so. Against 9 binding energies of H, O and small molecules on Ru, Rh and Ir, derived from measurements, the mean absolute error was 0.33 eV (29% of the mean size) in rev-vdW-DF2, 0.49 (43%) in r²SCAN+rVV10, 0.33 (29%) in optB88-vdW and 0.29 (25%) in RPBE. In rev-vdW-DF2, all of them were too strong. RPBE's error is mostly that of NH₃ and two alkanes, which it binds too weakly or not at all. In rev-vdW-DF2, 7 differences between them of over 0.2 eV (0.61 on average) were 25% off, and 100% had the right sign. So rev-vdW-DF2 missed our pass mark (0.2 eV and 25%, with differences under 50% off and 85% right in sign). Trends between faces are barely tested. No measured case had a halogen, a precursor or a large ligand, or was on Mo or a compound. In all 26 whole reactions that were checked against tabulated enthalpies (of metal halides, carbonyls and RuO₄), all four methods put the way from the gaseous precursor to the film too far uphill, by a mean 1.6 to 1.9 eV a molecule (47% to 57% of the mean size). Their spread doesn't show this error, and how it's shared among the steps is unknown."], "members": [{"member": "Rh(111)", "note": "Rh(EtCp)(cod)* is taken as it lands from the gas, with no full bond from its Rh to the slab. A form with one may be much lower, and may be the one in which it lands on another face.", "rev-vdW-DF2": -1.09, "r²SCAN+rVV10": -1.15, "optB88-vdW": -1.08, "RPBE": -0.63}, {"member": "Rh(211)", "note": "Rh(EtCp)(cod)* has a ring that lies on the slab, and holds its Rh by only one carbon, so it's well on the way to splitting.", "rev-vdW-DF2": -0.72, "r²SCAN+rVV10": -0.73, "optB88-vdW": -0.76, "RPBE": -1.32}], "agreement": {"margin": 0.05, "all methods but RPBE": {"on_each_member's_sign": {"agree": 2, "disagree": 0}, "on_each_pair's_order": {"agree": 1, "disagree": 0}}, "all methods": {"on_each_member's_sign": {"agree": 2, "disagree": 0}, "on_each_pair's_order": {"agree": 0, "disagree": 1}}, "r²SCAN+rVV10 against rev-vdW-DF2": {"on_each_member's_sign": {"agree": 2, "disagree": 0}, "on_each_pair's_order": {"agree": 1, "disagree": 0}, "mean_difference": -0.035, "mean_absolute_difference_as_percent_of_the_mean_size": 3.9, "mean_absolute_difference_in_changes_between_members_as_percent_of_their_mean_size": 13.5}, "optB88-vdW against rev-vdW-DF2": {"on_each_member's_sign": {"agree": 2, "disagree": 0}, "on_each_pair's_order": {"agree": 1, "disagree": 0}, "mean_difference": -0.015, "mean_absolute_difference_as_percent_of_the_mean_size": 2.8, "mean_absolute_difference_in_changes_between_members_as_percent_of_their_mean_size": 13.5}, "RPBE against rev-vdW-DF2": {"on_each_member's_sign": {"agree": 2, "disagree": 0}, "on_each_pair's_order": {"agree": 0, "disagree": 1}, "mean_difference": -0.07, "mean_absolute_difference_as_percent_of_the_mean_size": 58.6, "mean_absolute_difference_in_changes_between_members_as_percent_of_their_mean_size": 286.5}}}]}